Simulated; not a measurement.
{"formula": "LaYTe3", "space_group": "Cmcm", "property": "electronic permittivity and Born charges", "method": {"name": "HSE06 perturbation theory, with the ions held, on the structure from r²SCAN+rVV10", "program": "dft", "known_error": "In our tests of HSE06 on 19 crystals without moments, the electronic permittivity was typically 2% from the measured one, and at worst 35% too low."}, "notes": ["The structure's stability wasn't tested in HSE06.", "The remaining notes are on the crystal's structure and ground state.", "With spin–orbit coupling a gap in r²SCAN+rVV10 is usually too narrow, so it needn't be nearer the real one than the gap without."], "caution": "Some of these results are doubtful; see the notes after them.", "values": {"electronic_permittivity": null, "refractive_index": null, "principal_refractive_indices": null, "birefringence": null, "reflectance_below_the_gap": null, "electronic_polarisability_Å3_per_formula_unit": null, "electronic_permittivity_tensor": null, "born_charges_e": null}, "structure": {"cell": {"a": 4.362, "b": 14.216, "c": 10.85}, "sites": [["La", "4c", 0, 0.25, 0.25], ["Y", "4a", 0, 0, 0], ["Te", "4c", 0, 0.9134, 0.25], ["Te", "8f", 0, 0.3549, 0.562]], "relaxed_in": "r²SCAN+rVV10", "starting_structure": "a calculated one from the Alexandria database"}, "ground_state": {"method": "r²SCAN+rVV10", "program": "dft", "energy_above_hull_meV_per_atom": 5, "magnetic_order": "none"}, "notes_on_the_results": {"notes": ["Those differ slightly, which adds to the error of any difference between the runs, and can by itself fail a check.", "The numbers that follow are only as calculated, and are too unsure to count as results. The response to a field didn't converge with the k-points of our usual mesh, and no finer one was run.", "Electronic permittivity ε∞, with the ions held: 8.80 along a, 8.37 along b and 8.29 along c, with a mean of 8.49. Well below the gap and above the vibrations, the mean gives a refractive index of 2.913, and the birefringence is 0.088.", "Born charges in e, as means over directions: La +4.07 (principal values +3.74, +3.96 and +4.51), Y +4.00 (principal values +3.27, +4.27 and +4.47), Te1 −2.62 (principal values −3.01, −2.70 and −2.15), Te2 −2.73 (principal values −3.32, −3.14 and −1.73).", "Where the gap without exact exchange is narrow or closed, as it is here, HSE06's electronic permittivity can be far off.", "Spin–orbit coupling more than halves the gap in r²SCAN+rVV10, so these values, which leave it out, may be far off.", "The remaining notes are on the crystal's structure and ground state.", "In r²SCAN+rVV10, a gap as narrow as this crystal's is often half the real one, or less."]}, "run_times": {"this_property": ["HSE06 single point (10 atoms, 24 k-points): 23 s on 16 vCPUs (AMD EPYC).", "HSE06 DFPT permittivity and Born charges with their ground state (10 atoms, 24 k-points): 14 min on 32 vCPUs (AMD EPYC).", "r²SCAN DFPT permittivity and Born charges with their ground state (10 atoms, 24 k-points): 61 s on 16 vCPUs (AMD EPYC).", "r²SCAN DFPT permittivity and Born charges with their ground state (10 atoms, 108 k-points, further k-points of its own for the field's response): 87 s on 16 vCPUs (AMD EPYC).", "Together these used 8.3 vCPU-hours."]}}